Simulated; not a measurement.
{"formula": "Na2C2", "space_group": "I4_1/acd", "property": "elastic stiffness", "method": {"name": "r²SCAN, from the stresses under strains of about 1% with the atoms relaxed, at 0 K", "program": "dft", "known_error": "In our tests of r²SCAN on semiconductors and insulators without moments, the bulk modulus was typically 6% from the measured one (167 crystals), and the shear modulus 4%, mostly too high (57)."}, "notes": ["The constants are the independent ones, in Voigt's notation, with x along a and y in the plane of a and b.", "The first three moduli are a polycrystal's, as Hill's means of Reuss's and Voigt's bounds, and they give the sound speeds and the Debye temperature. The hydrostatic bulk modulus is a single crystal's, in the limit of zero pressure. The minimum conductivity is Cahill's estimate of what vibrations alone would carry in the same solid fully disordered, at high temperature, and isn't the crystal's.", "An elastically stable crystal can still have unstable vibrations.", "The remaining notes are on the crystal's structure and ground state.", "The gap in r²SCAN is typically 20 to 30% too narrow, by our tests."], "values": {"bulk_modulus_GPa": 31.8, "shear_modulus_GPa": 16.5, "young_modulus_GPa": 42.3, "poisson_ratio": 0.28, "elastically_stable": true, "elastic_constants_GPa": {"C11": 52.1, "C12": 27.2, "C13": 17.4, "C33": 58.0, "C44": 13.5, "C66": 25.7}, "density_g_per_cm3": 1.64, "hydrostatic_bulk_modulus_GPa": 31.8, "bulk_modulus_bounds_GPa": [31.8, 31.8], "shear_modulus_bounds_GPa": [15.9, 17.2], "universal_anisotropy_index": 0.43, "bulk_over_shear_modulus": 1.92, "young_moduli_along_x_y_z_GPa": [36.6, 36.6, 50.4], "linear_compressibilities_along_x_y_z_per_TPa": [10.2, 10.2, 11.1], "longitudinal_sound_speed_km_per_s": 5.72, "transverse_sound_speed_km_per_s": 3.17, "mean_sound_speed_km_per_s": 3.53, "debye_temperature_K": 404, "minimum_lattice_thermal_conductivity_W_per_m_K": 0.99}, "measured": ["Measured: density 1.575 g/cm³ (tetragonal).", "Measured: density 1.575 g/cm³ (288 K)."], "structure": {"origin_choice": 2, "cell": {"a": 6.721, "c": 12.523}, "sites": [["Na", "16e", 0.1864, 0, 0.25], ["C", "16f", 0.0659, 0.3159, 0.125]], "relaxed_in": "r²SCAN", "starting_structure": "a measured one from the Crystallography Open Database"}, "ground_state": {"method": "r²SCAN", "program": "dft", "energy_above_hull_meV_per_atom": 115, "magnetic_order": "none"}, "run_times": {"this_property": ["r²SCAN relaxation in a fixed cell for the elastic constants, 4 runs (16 atoms, 75 k-points, 4 steps): 7 to 12 s each on 16 vCPUs (AMD EPYC), summing to 40 s."]}}